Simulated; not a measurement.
{"formula": "Na3Sc2(BO3)3", "space_group": "R-3c", "property": "electric field gradients and quadrupole couplings", "method": {"name": "r²SCAN", "program": "dft", "known_error": "In our tests on 74 crystals, 83 quadrupole couplings of various elements lay typically 10% from the measured ones, and within 25% four times in five, though small ones can be far off."}, "notes": ["The gradients are for atoms at rest. Vzz is the tensor's principal value of largest size. A coupling is the size of eQVzz/h, for the isotope's tabulated quadrupole moment Q (Stone, IAEA, INDC(NDS)-0833, 2021). A site's number counts its element's sites in the structure's order.", "The remaining notes are on the crystal's structure and ground state.", "The gap in r²SCAN is typically 20 to 30% too narrow, by our tests."], "caution": "Some of these results are doubtful; see the notes after them.", "values": {"sites": {"Na": {"Vzz_1e21_V_per_m2": -1.5, "asymmetry": 0.83, "isotope": "23Na", "quadrupole_coupling_size_MHz": 3.78, "highest_NQR_line_MHz": 2.1}, "Sc": {"Vzz_1e21_V_per_m2": 1.23, "asymmetry": 0.0, "isotope": "45Sc", "quadrupole_coupling_size_MHz": 6.52, "highest_NQR_line_MHz": 1.4}, "B": {"Vzz_1e21_V_per_m2": 2.64, "asymmetry": 0.07, "Vzz_axis": "at 89° to its shortest bond (to O)", "isotope": "11B", "quadrupole_coupling_size_MHz": 2.59, "highest_NQR_line_MHz": 1.29}, "O1": {"Vzz_1e21_V_per_m2": 6.12, "asymmetry": 0.92, "isotope": "17O", "quadrupole_coupling_size_MHz": 3.79, "highest_NQR_line_MHz": 1.01}, "O2": {"Vzz_1e21_V_per_m2": -5.71, "asymmetry": 0.8, "isotope": "17O", "quadrupole_coupling_size_MHz": 3.54, "highest_NQR_line_MHz": 0.966}}}, "structure": {"cell": {"a": 8.579, "c": 20.017}, "sites": [["Na", "18e", 0.3326, 0, 0.25], ["Sc", "12c", 0, 0, 0.1726], ["B", "18e", 0.6597, 0, 0.25], ["O", "18e", 0.8207, 0, 0.25], ["O", "36f", 0.0303, 0.2204, 0.1251]], "relaxed_in": "r²SCAN", "starting_structure": "a measured one from the Crystallography Open Database"}, "ground_state": {"method": "r²SCAN", "program": "dft", "energy_above_hull_meV_per_atom": 4, "magnetic_order": "none"}, "notes_on_the_results": {"notes": ["Among the atoms of B, Vzz lies along 3 different directions.", "By Löwdin's projections, B's p orbital along the axis of Vzz holds 0.56 electrons, and the two across it 0.65 each on average. These counts move charge from anions to cations, so they compare only between sites with like neighbours, and to about 0.03 electron. In our tests an imbalance of under 0.2 electron followed the gradient poorly.", "Where the asymmetry is near 1, Vzz's sign and axis say little."]}, "run_times": {"this_property": ["r²SCAN single point with electric field gradients (34 atoms, 98 k-points): 9 s on 16 vCPUs (AMD EPYC).", "r²SCAN single point (34 atoms, 98 k-points): 11 s on 16 vCPUs (AMD EPYC).", "Together these used 5.3 vCPU-minutes."]}}